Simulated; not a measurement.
{"formula": "BaSrCuAl", "space_group": "R3m", "property": "electric field gradients and quadrupole couplings", "method": {"name": "r²SCAN+rVV10", "program": "dft", "known_error": "In our tests on 74 crystals, none a known magnet or with a U, 83 quadrupole couplings lay typically 10% from the measured ones, but small ones can be far off, and in four salts with nearly degenerate d orbitals Fe's Mössbauer splittings were mostly 1.6 to 3 times too large."}, "notes": ["The gradients are for atoms at rest. Vzz is the tensor's principal value of largest size. A coupling is the size of eQVzz/h, for the isotope's tabulated quadrupole moment Q (Stone, IAEA, INDC(NDS)-0833, 2021).", "The gradients are those of the magnetic state, whose order, uneven filling of the orbitals or slight distortion can give a site a gradient or an asymmetry that the structure's symmetry forbids. Where it makes a site's atoms differ, the largest is given. An NQR line leaves out the hyperfine field of that order, which would split it."], "caution": "Some of these results are doubtful; see the notes after them.", "structure": {"cell": {"a": 4.415, "c": 25.3}, "sites": [["Ba", "3a", 0, 0, 0], ["Sr", "3a", 0, 0, 0.1746], ["Cu", "3a", 0, 0, 0.4252], ["Al", "3a", 0, 0, 0.7578]], "relaxed_in": "r²SCAN+rVV10", "starting_structure": "a calculated one from the Alexandria database"}, "values": {"sites": {"Ba": {"Vzz_1e21_V_per_m2": -6.21, "asymmetry": 0.0, "isotope": "137Ba", "quadrupole_coupling_size_MHz": 35.4, "highest_NQR_line_MHz": 17.7}, "Sr": {"Vzz_1e21_V_per_m2": null}, "Cu": {"Vzz_1e21_V_per_m2": 4.36, "asymmetry": 0.0, "Vzz_axis": "along c", "isotope": "63Cu", "quadrupole_coupling_size_MHz": 23.2, "highest_NQR_line_MHz": 11.6}, "Al": {"Vzz_1e21_V_per_m2": null}}}, "ground_state": {"method": "r²SCAN+rVV10", "program": "dft", "energy_above_hull_meV_per_atom": 90, "magnetic_order": "ferromagnetic", "kind_of_order_is_decided_in_this_method": false}, "notes_on_the_results": {"notes": ["In 10²¹ V/m², Vzz comes out as +0.57 (asymmetry 0.00) at Sr and +0.78 (asymmetry 0.00) at Al. That isn't given as a value, since it changes much with the k-points.", "At Cu, a coarser mesh of k-points changes the gradient by 10%.", "By Löwdin's projections, Cu's d orbitals hold 9.73 electrons, and dxy + dx²−y² − (dxz + dyz)/2 − dz² is −0.04, with z along the axis of Vzz. These counts move charge from anions to cations, so they compare only between sites with like neighbours, and to about 0.03 electron. A positive imbalance makes Vzz more positive, but uneven p orbitals, which aren't counted, often outweigh it.", "At Ba, a coarser mesh of k-points may change the gradient by up to a quarter, or by 0.04 × 10²¹ V/m² where it is small.", "The remaining notes are on the crystal's structure and ground state.", "The magnetic order is undecided, since no order with opposed spins was tried. DFT often gives a metal weak moments that the real one lacks, so this one's may not be real."]}, "run_times": {"this_property": ["r²SCAN+rVV10 single point with electric field gradients, 2 runs (4 atoms, spin-polarised): 2.1 min (3,200 k-points) and 14 min (8,000 k-points) on 16 vCPUs (AMD EPYC).", "r²SCAN+rVV10 single point (4 atoms, 1,728 k-points, spin-polarised): 2.2 min on 16 vCPUs (AMD EPYC).", "Together these used 4.9 vCPU-hours."]}}